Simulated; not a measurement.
{"material": "amorphous W₆₅Al₁₉Ni₁₆", "family": "amorphous metals", "design": {"base": "W", "second": "Al", "second_percent": 19, "third": "Ni", "third_percent": 16, "fourth": null, "fourth_percent": 0}, "nominal_atomic_percent": {"Al": 19.0, "Ni": 16.0, "W": 65.0}, "method": "One cell of this glass, which learned potentials quenched from the melt and DFT then relaxed. One cell's values scatter about the glass's. So fast a quench leaves more disorder than a real glass has, and the composition may really crystallise or unmix. VASP then calculated the cells in r²SCAN at one k-point, without spin. A cell counts as relaxed if no force is over 0.15 eV/Å. A learned potential proposes how the ions follow a strain, and directions in which it slides are pinned. That can leave one cell's modulus a fifth too high. The moduli are Voigt's averages, an upper bound. Neighbours are counted within the mean of their solid-angle shells, and their means are over the atoms. The mean bond length is over all those pairs. The check against measurements used each kind of bond's median instead, and not this mean. The formation energy is from the elements' crystals and molecules, whose runs had their own cutoff and k-meshes, with no correction.", "check_against_measurements": {"summary": "Against measurements on amorphous metals, this method's mean error, and its root-mean-square error in a change, were: density 3% high and 9% (31 cases); Young's modulus 9% low and 17% (58 cases, and 2 with no value). Over amorphous materials of all sorts, they were 1% high and 2% for 50 bond lengths, and 1% high and 13% for 53 coordination numbers. No formation energy or thermal conductivity was compared. Magnetisations were compared almost only for alloys rich in Fe, Co and Ni. The spins start parallel, so a dilute alloy can keep a moment here and really be no ferromagnet, as Co₄₅Y₅₅ did, with 0.12 T.", "properties": {"density": {"bar": "missed, with an error in a change of 9%, against a bar of 5.5% and 80% for predicting no change", "least_change_taken_as_resolved": "10%"}, "Young's modulus": {"bar": "missed, with an error in a change of 17% (20% among films), against a bar of 11% and 81% for predicting no change", "least_change_taken_as_resolved": "22%"}}}, "atoms_in_the_cell": {"Al": 18, "Ni": 16, "W": 63}, "density_g_per_cm3": 14.738, "youngs_modulus_gpa": null, "mean_coordination": 12.412, "mean_bond_length_angstrom": 2.812, "formation_energy_ev_per_atom": 0.198, "bulk_modulus_gpa": null, "shear_modulus_gpa": null, "failures": [], "structure_from_the_learned_potential": {"cubic_cell_side_angstrom": 11.366, "positions_angstrom": {"Al": [[3.357, 10.26, 8.1], [3.84, 5.659, 7.317], [7.598, 5.918, 3.194], [8.33, 9.576, 1.149], [3.004, 3.092, 5.948], [9.078, 7.531, 9.9], [7.04, 0.225, 3.001], [5.771, 9.626, 1.563], [6.476, 9.055, 5.898], [4.587, 5.534, 9.951], [9.322, 1.83, 2.68], [11.151, 0.269, 1.646], [5.846, 2.533, 1.933], [8.543, 1.828, 10.124], [7.822, 6.732, 7.59], [0.856, 1.754, 5.235], [8.447, 4.376, 9.446], [6.682, 0.555, 6.01]], "Ni": [[10.405, 9.637, 8.521], [4.332, 1.141, 7.127], [1.359, 9.854, 9.407], [6.828, 6.249, 10.335], [7.011, 7.471, 1.362], [11.18, 8.294, 4.787], [0.317, 2.256, 2.95], [11.324, 0.142, 7.043], [8.042, 9.032, 7.929], [8.999, 0.461, 0.674], [7.318, 9.154, 3.454], [0.697, 3.753, 6.434], [8.019, 2.981, 1.033], [8.101, 7.466, 5.071], [1.806, 1.757, 1.094], [9.394, 10.584, 3.032]], "W": [[8.327, 2.755, 7.129], [9.51, 7.753, 2.738], [10.219, 5.988, 4.721], [3.878, 3.32, 8.702], [7.368, 2.692, 4.251], [5.605, 3.232, 6.285], [10.727, 9.486, 11.144], [2.7, 11.164, 5.723], [10.83, 4.875, 10.307], [1.868, 1.453, 7.983], [4.027, 0.959, 9.863], [4.578, 7.462, 0.243], [5.378, 4.464, 3.854], [3.233, 5.927, 2.069], [6.162, 3.397, 10.652], [2.142, 5.602, 10.772], [6.358, 1.757, 8.583], [9.171, 9.777, 5.584], [1.812, 8.174, 0.055], [5.979, 10.523, 8.399], [0.444, 9.191, 2.326], [1.504, 2.767, 10.191], [1.894, 10.869, 0.283], [5.395, 7.788, 8.388], [1.168, 4.411, 4.12], [1.13, 9.218, 6.898], [4.131, 9.844, 10.629], [3.305, 5.785, 4.702], [2.205, 0.171, 3.133], [5.692, 5.196, 1.31], [3.913, 8.287, 6.263], [10.07, 4.543, 2.457], [3.137, 2.98, 2.975], [8.417, 10.509, 9.961], [10.264, 5.172, 7.582], [4.802, 1.478, 4.317], [5.157, 7.602, 3.406], [1.578, 4.76, 8.366], [2.825, 7.628, 8.893], [6.245, 4.799, 8.13], [0.899, 6.707, 3.015], [4.24, 0.509, 1.525], [10.142, 7.673, 6.977], [5.834, 6.346, 5.78], [10.957, 0.493, 9.932], [0.151, 10.723, 4.504], [2.269, 8.674, 4.343], [8.568, 5.496, 0.58], [3.275, 9.151, 1.993], [10.674, 2.688, 8.485], [10.849, 6.844, 0.631], [6.643, 8.803, 10.507], [10.014, 3.366, 5.071], [1.312, 6.601, 6.277], [10.552, 2.658, 0.346], [3.722, 3.383, 0.3], [7.939, 4.877, 5.627], [6.34, 0.436, 11.255], [1.152, 4.227, 1.353], [0.3, 7.383, 9.202], [9.347, 0.906, 5.17], [8.883, 0.302, 7.718], [4.752, 10.211, 4.05]]}}, "structure_relaxed_by_dft": {"cubic_cell_side_angstrom": 11.359, "positions_angstrom": {"Al": [[3.38, 10.178, 8.123], [3.784, 5.613, 7.314], [7.646, 5.84, 3.202], [8.36, 9.6, 1.172], [2.85, 2.949, 6.144], [9.121, 7.52, 9.717], [7.091, 0.268, 3.027], [5.819, 9.742, 1.591], [6.487, 9.085, 5.994], [4.628, 5.554, 9.977], [9.167, 2.036, 2.482], [11.111, 0.205, 1.75], [6.164, 2.573, 1.867], [8.566, 1.842, 10.083], [7.746, 6.742, 7.588], [0.684, 1.716, 5.376], [8.369, 4.376, 9.534], [6.649, 0.545, 6.008]], "Ni": [[10.381, 9.508, 8.49], [4.346, 1.031, 7.116], [1.327, 9.775, 9.344], [6.884, 6.219, 10.011], [6.992, 7.689, 1.727], [11.215, 8.244, 4.746], [0.219, 2.183, 3.032], [11.218, 0.069, 6.99], [8.042, 9.008, 7.941], [9.019, 0.486, 0.65], [7.318, 9.308, 3.608], [0.537, 3.752, 6.467], [8.406, 3.494, 0.59], [8.018, 7.481, 5.027], [1.892, 1.814, 1.277], [9.43, 10.472, 3.053]], "W": [[8.324, 2.72, 7.05], [9.51, 7.744, 2.742], [10.118, 5.973, 4.677], [3.87, 3.324, 8.767], [7.296, 2.655, 4.298], [5.475, 3.208, 6.232], [10.723, 9.449, 11.112], [2.569, 11.113, 5.772], [10.788, 4.69, 10.396], [1.852, 1.161, 8.144], [4.061, 0.928, 9.837], [4.685, 7.496, 0.332], [5.399, 4.475, 3.742], [3.206, 5.945, 2.071], [6.126, 3.375, 10.652], [2.161, 5.561, 10.763], [6.349, 1.806, 8.53], [9.305, 9.748, 5.708], [1.862, 8.224, 0.028], [6.006, 10.548, 8.453], [0.532, 9.141, 2.264], [1.622, 2.694, 10.23], [1.846, 11.017, 0.163], [5.382, 7.874, 8.396], [1.12, 4.362, 4.226], [1.112, 9.201, 6.877], [4.187, 9.822, 10.655], [3.289, 5.802, 4.658], [2.205, 0.182, 3.135], [5.862, 5.262, 1.256], [3.862, 8.265, 6.234], [10.154, 4.657, 2.333], [3.121, 3.071, 3.157], [8.347, 10.514, 9.942], [10.16, 5.101, 7.657], [4.76, 1.451, 4.285], [5.103, 7.675, 3.435], [1.52, 4.702, 8.375], [2.827, 7.59, 8.887], [6.216, 4.726, 8.052], [0.87, 6.637, 3.028], [4.264, 0.612, 1.547], [10.128, 7.546, 6.893], [5.76, 6.395, 5.792], [10.964, 0.377, 9.761], [0.148, 10.69, 4.468], [2.263, 8.676, 4.266], [8.452, 6.048, 0.607], [3.316, 9.296, 1.953], [10.656, 2.634, 8.481], [10.89, 6.847, 0.531], [6.747, 8.7, 10.584], [9.902, 3.375, 4.894], [1.252, 6.511, 6.257], [10.82, 2.379, 0.287], [3.738, 3.468, 0.442], [7.825, 4.912, 5.651], [6.361, 0.48, 11.249], [1.166, 4.182, 1.402], [0.322, 7.258, 9.206], [9.27, 0.874, 5.013], [8.837, 0.25, 7.684], [4.779, 10.197, 4.127]]}}, "notes_on_the_results": {"why_null": "Values of youngs_modulus_gpa, bulk_modulus_gpa and shear_modulus_gpa that aren't known to be sound are left out."}, "run_times": ["melt and quench on the learned potential PET-MAD-S 1.6, 6 runs (97 to 103 atoms): 3,681 to 5,333 s each on 4 vCPUs (Intel Xeon).", "r²SCAN relaxation in VASP, 6 runs (97 to 103 atoms): 1,267 to 2,462 s each on 16 vCPUs (AMD EPYC, Intel Xeon).", "r²SCAN elastic constants in VASP, 6 runs (97 to 103 atoms): 1,863 to 4,228 s each on 16 vCPUs (AMD EPYC, Intel Xeon)."]}